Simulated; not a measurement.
{"formula": "K2Cd2Te2Se", "space_group": "C2/m", "property": "band gap", "method": {"name": "HSE06, without phonons or spin–orbit coupling, but for the values that name the coupling", "program": "dft", "known_error": "In our tests on 150 semiconductors to which it gave 1 to 4 eV, HSE06 missed the measured gap by 0.3 eV on average, and was up to about 1 eV too narrow in ionic ones."}, "notes": ["The change that spin–orbit coupling makes to the gap is from HSE06 made self-consistent with it.", "In our tests on 16 gaps under 4 eV, HSE06 with the coupling was 0.2 eV narrower than measured on average, and it can be 1 eV narrower in an ionic crystal."], "structure": {"cell": {"a": 14.835, "b": 4.559, "c": 8.277, "beta": 121.91}, "sites": [["K", "4i", 0.4388, 0, 0.6846], ["Cd", "4i", 0.194, 0, 0.0798], ["Te", "4i", 0.1823, 0, 0.7143], ["Se", "2a", 0, 0, 0]], "relaxed_in": "r²SCAN+rVV10", "starting_structure": "a calculated one from the Alexandria database"}, "values": {"band_gap_eV": 2.27, "gap_type": "direct", "valence_top_at": "Γ", "conduction_bottom_at": "Γ", "least_direct_gap_eV": 2.27, "band_gap_with_spin_orbit_eV": 2.05, "least_direct_gap_with_spin_orbit_eV": 2.05}, "ground_state": {"method": "r²SCAN+rVV10", "program": "dft", "energy_above_hull_meV_per_atom": 19, "band_gap_eV": 1.87, "band_gap_with_spin_orbit_eV": 1.7, "magnetic_order": "none"}, "run_times": {"this_property": ["HSE06 single point with band energies (7 atoms, 45 k-points, bands at 9 k-points): 34 s on 16 vCPUs (Intel Xeon).", "HSE06 single point (7 atoms, 24 k-points): 17 s on 16 vCPUs (Intel Xeon).", "HSE06+SOC single point (7 atoms, 24 k-points): 2.1 min on 16 vCPUs (Intel Xeon).", "Together these used 47 vCPU-minutes."]}}